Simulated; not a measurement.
{"formula": "TbMnO3", "space_group": "Pnma", "property": "the optical frequencies, with the atoms that move in each", "method": {"name": "lattice dynamics at Γ, starting from the crystal as relaxed in B3LYP", "program": "our DFT code", "run_in": "B3LYP", "as_run": ["Our DFT code calculated the vibrations at Γ by perturbation theory in B3LYP, for the relaxed crystal, in its magnetic order. The force constants come from a coarser k-mesh than usual, on which soft polar vibrations come out too soft."], "in_general": "The harmonic frequencies at the zone centre of the primitive cell are calculated in the ground state's own method and magnetic order, for a metal or an insulator. They leave out the longitudinal shift, anharmonicity and the rest of the zone, so they can't show that a crystal is stable. Against 15 or more crystals' measurements, r²SCAN's and HSE06's highest frequency was typically 2 or 3% off, more if soft. Our DFT code gives the force constants, or VASP the forces on displaced atoms, from which our own scripts take them. The scripts impose the crystal's symmetry and the acoustic sum rule, and find the modes.", "caveats": ["Our PAW files hold the 4f electrons of Tb in the core, as those of a trivalent ion, so its 4f moments and levels are left out unless a method treats that shell by name."]}, "notes": ["Our DFT code calculated the vibrations at Γ by perturbation theory in B3LYP, for the relaxed crystal, in its magnetic order. The force constants come from a coarser k-mesh than usual, on which soft polar vibrations come out too soft."], "structure": {"cell": {"a": 5.967, "b": 7.378, "c": 5.342}, "sites": [["Tb", "4c", 0.086, 0.25, 0.4848], ["Mn", "4a", 0, 0, 0], ["O", "4c", 0.4626, 0.25, 0.611], ["O", "8d", 0.1663, 0.5527, 0.705]], "relaxed_in": "B3LYP", "starting_structure": "a measured one from the Crystallography Open Database"}, "values": {"lowest_optical_vibration_at_Γ_in_cm⁻¹": 70, "highest_vibration_at_Γ_without_the_longitudinal_shift_in_cm⁻¹": 658}, "notes_on_the_results": {"notes": ["Optical vibrations at Γ in cm⁻¹, each with the element that has the largest share of its kinetic energy: 70 (76% Tb), 82 (72% Tb), 106 (65% Tb), 110 (97% Tb), 112 (98% Tb), 132 (97% Tb), 137 (96% Tb), 151 (36% Mn), 160 (94% Tb), 161 (54% Mn), 164 (98% Tb), 170 (46% Mn), 175 (80% Mn), 180 (70% Mn), 197 (59% Mn), 198 (44% Mn), 232 (54% O), 246 (60% Mn), 250 (51% O), 270 (99% O), 280 (47% Mn), 280 (96% O), 306 (53% O), 313 (98% O), 316 (99% O), 317 (93% O), 323 (62% O), 324 (91% O), 325 (97% O), 329 (50% O), 329 (99% O), 342 (98% O), 346 (50% Mn), 366 (66% O), 370 (98% O), 381 (100% O), 384 (88% O), 396 (74% Mn), 454 (100% O), 461 (100% O), 468 (100% O), 470 (87% O), 498 (100% O), 500 (96% O), 509 (64% O), 512 (100% O), 517 (74% O), 520 (68% O), 524 (98% O), 536 (100% O), 556 (87% O), 561 (72% O), 562 (90% O), 570 (77% O), 617 (100% O), 652 (98% O), 658 (100% O). In a polar crystal these are the transverse frequencies.", "Each element's frequency in cm⁻¹, if one of its atoms moved in every primitive cell, all in step, with the other atoms held, as a root mean square over sites and directions: Tb 145, Mn 308 and O 432. The root mean square of all the frequencies at Γ, with the three acoustic ones as zero, is 368 cm⁻¹."]}, "run_times": {"this_calculation": ["Our DFT code, B3LYP DFPT Γ-point phonons with their ground state (20 atoms, 3×3×3 k-mesh, spin-polarised): 2.4 h on 32 vCPUs (Intel Xeon)."]}}